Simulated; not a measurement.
{"series": "Core levels after a step on α-cristobalite SiO₂(101) with 4.9 single silanols per nm²: first SbL₃ binds at O–H and loses L as HL; and in this step H₂O replaces the grafted group's L with OH, releasing HL", "what_changes": "the ligand L", "about": "These values are gathered from the members' own records, and the series may have further members that aren't given here. A pair of members is compared in the methods that have both. The methods disagree on it if two put it in opposite orders, each by more than any stated margin, and it's otherwise too close to tell if one is within that margin. Signs are counted likewise. A percentage is null where the mean size is within the margin. Agreement between methods doesn't show that they're right.", "quantities": [{"quantity": "Sb 3d5/2 binding energy from the clean face's vacuum level, in eV", "methods_and_checks": ["Plane-wave PAW DFT in VASP 6.6.1, as the difference of total energies with and without a core hole, corrected on a surface for the hole's periodic images. Each functional takes the same structure, which r²SCAN+rVV10 in our DFT code relaxed, mostly from a learned potential's proposal. Each element's binding energies are tied to one measured line, so the functionals' agreement on their size shows little, and it's their changes between members that test them. The runs have a frozen core, and on our test molecules r²SCAN's 2p shifts of Al, Si, P and S were on average 6 to 7% larger than all-electron PySCF's, by up to 0.6 eV, and some metals' were off by as large a share or more. A small shift whose initial- and final-state parts nearly cancel can be off by a larger one. A member with unlike atoms of an element gives the sort that its note names. Unless the quantity names an element, that atom can be of another element from one member to the next, as the one that binds comes first. Outside metals each face has its own zero, its vacuum level, so a change of binding energy between faces includes that of their potentials, and spectra wouldn't show it as it stands. Members can differ in their site and coverage, and their own records have the known errors."], "members": [{"member": "Br", "note": "3d5/2 of Sb in BrHOSb, bonded to O and Br, and to O of the surface; its own record has a doubt; its sort is unchecked against measurements. Its energy was slow to settle, probably as electrons drifted into a level that the hole pulls down, so every functional's value may include some or all of that transfer.", "HSE06": 537.19, "PBEsol": 536.96}, {"member": "Cl", "note": "3d5/2 of Sb in ClHOSb, bonded to O and Cl, and to O of the surface; its own record has a doubt; its sort is unchecked against measurements. Its energy was slow to settle, probably as electrons drifted into a level that the hole pulls down, so every functional's value may include some or all of that transfer.", "r²SCAN": 536.78, "HSE06": 536.92, "PBEsol": 536.68}, {"member": "I", "note": "3d5/2 of Sb in HIOSb, bonded to O and I, and to O of the surface; its own record has a doubt; its sort is unchecked against measurements. Its energy was slow to settle, probably as electrons drifted into a level that the hole pulls down, so every functional's value may include some or all of that transfer.", "HSE06": 536.95, "PBEsol": 536.73}, {"member": "NMe₂", "note": "3d5/2 of Sb in C2H7NOSb, bonded to O and N, and to O of the surface; its own record has a doubt; its sort is unchecked against measurements. Its energy was slow to settle, probably as electrons drifted into a level that the hole pulls down, so every functional's value may include some or all of that transfer.", "r²SCAN": 536.56, "HSE06": 536.69, "PBEsol": 536.49}, {"member": "OEt", "note": "3d5/2 of Sb in C2H6O2Sb, bonded to 2 O, and to O of the surface; its own record has a doubt; its sort is unchecked against measurements. Its energy was slow to settle, probably as electrons drifted into a level that the hole pulls down, so every functional's value may include some or all of that transfer.", "HSE06": 536.95, "PBEsol": 536.72}]}, {"quantity": "O 1s binding energy from the clean face's vacuum level, in eV", "methods_and_checks": ["Plane-wave PAW DFT in VASP 6.6.1, as the difference of total energies with and without a core hole, corrected on a surface for the hole's periodic images. Each functional takes the same structure, which r²SCAN+rVV10 in our DFT code relaxed, mostly from a learned potential's proposal. Each element's binding energies are tied to one measured line, so the functionals' agreement on their size shows little, and it's their changes between members that test them. The runs have a frozen core, and on our test molecules r²SCAN's 2p shifts of Al, Si, P and S were on average 6 to 7% larger than all-electron PySCF's, by up to 0.6 eV, and some metals' were off by as large a share or more. A small shift whose initial- and final-state parts nearly cancel can be off by a larger one. A member with unlike atoms of an element gives the sort that its note names. Unless the quantity names an element, that atom can be of another element from one member to the next, as the one that binds comes first. Outside metals each face has its own zero, its vacuum level, so a change of binding energy between faces includes that of their potentials, and spectra wouldn't show it as it stands. Members can differ in their site and coverage, and their own records have the known errors."], "members": [{"member": "Br", "note": "1s of O in BrHOSb, bonded to H and Sb; its own record has a doubt; its sort is unchecked against measurements. Its energy was slow to settle, probably as electrons drifted into a level that the hole pulls down, so every functional's value may include some or all of that transfer.", "HSE06": 537.79, "PBEsol": 537.85}, {"member": "Cl", "note": "1s of O in ClHOSb, bonded to H and Sb; its own record has a doubt; its sort is unchecked against measurements. Its energy was slow to settle, probably as electrons drifted into a level that the hole pulls down, so every functional's value may include some or all of that transfer.", "HSE06": 537.88, "PBEsol": 537.94}, {"member": "I", "note": "1s of O in HIOSb, bonded to H and Sb; its own record has a doubt; its sort is unchecked against measurements. Its energy was slow to settle, probably as electrons drifted into a level that the hole pulls down, so every functional's value may include some or all of that transfer.", "HSE06": 537.68, "PBEsol": 537.75}, {"member": "NMe₂", "note": "1s of O in C2H7NOSb, bonded to H and Sb; its own record has a doubt; its sort is unchecked against measurements. Its energy was slow to settle, probably as electrons drifted into a level that the hole pulls down, so every functional's value may include some or all of that transfer.", "HSE06": 538.12, "PBEsol": 538.21}, {"member": "OEt", "note": "1s of O in C2H6O2Sb, bonded to C and Sb; its own record has a doubt; its sort is unchecked against measurements. Its energy was slow to settle, probably as electrons drifted into a level that the hole pulls down, so every functional's value may include some or all of that transfer.", "HSE06": 537.61, "PBEsol": 537.78}]}, {"quantity": "shift from the substrate's own line, of a surface atom that the species has changed, in eV", "methods_and_checks": ["Plane-wave PAW DFT in VASP 6.6.1, as the difference of total energies with and without a core hole, corrected on a surface for the hole's periodic images. Each functional takes the same structure, which r²SCAN+rVV10 in our DFT code relaxed, mostly from a learned potential's proposal. Each element's binding energies are tied to one measured line, so the functionals' agreement on their size shows little, and it's their changes between members that test them. The runs have a frozen core, and on our test molecules r²SCAN's 2p shifts of Al, Si, P and S were on average 6 to 7% larger than all-electron PySCF's, by up to 0.6 eV, and some metals' were off by as large a share or more. A small shift whose initial- and final-state parts nearly cancel can be off by a larger one. A member with unlike atoms of an element gives the sort that its note names. Unless the quantity names an element, that atom can be of another element from one member to the next, as the one that binds comes first. Outside metals each face has its own zero, its vacuum level, so a change of binding energy between faces includes that of their potentials, and spectra wouldn't show it as it stands. Members can differ in their site and coverage, and their own records have the known errors."], "members": [{"member": "Br", "note": "1s of surface O bonded to Si, and to Sb of the species; its own record has a doubt; its sort is unchecked against measurements. Its energy was slow to settle, probably as electrons drifted into a level that the hole pulls down, so every functional's value may include some or all of that transfer.", "HSE06": -0.55, "PBEsol": -0.46}, {"member": "Cl", "note": "1s of surface O bonded to Si, and to Sb of the species; its own record has a doubt; its sort is unchecked against measurements. Its energy was slow to settle, probably as electrons drifted into a level that the hole pulls down, so every functional's value may include some or all of that transfer.", "HSE06": -0.79, "PBEsol": -0.71}, {"member": "I", "note": "1s of surface O bonded to Si, and to Sb of the species; its own record has a doubt; its sort is unchecked against measurements. Its energy was slow to settle, probably as electrons drifted into a level that the hole pulls down, so every functional's value may include some or all of that transfer.", "HSE06": -0.64, "PBEsol": -0.55}, {"member": "NMe₂", "note": "1s of surface O bonded to Si, and to Sb of the species; its own record has a doubt; its sort is unchecked against measurements. Its energy was slow to settle, probably as electrons drifted into a level that the hole pulls down, so every functional's value may include some or all of that transfer."}, {"member": "OEt", "note": "1s of surface O bonded to Si, and to Sb of the species; its own record has a doubt; its sort is unchecked against measurements. Its energy was slow to settle, probably as electrons drifted into a level that the hole pulls down, so every functional's value may include some or all of that transfer.", "HSE06": -0.7, "PBEsol": -0.61}]}, {"quantity": "C 1s binding energy from the clean face's vacuum level, in eV", "methods_and_checks": ["Plane-wave PAW DFT in VASP 6.6.1, as the difference of total energies with and without a core hole, corrected on a surface for the hole's periodic images. Each functional takes the same structure, which r²SCAN+rVV10 in our DFT code relaxed, mostly from a learned potential's proposal. Each element's binding energies are tied to one measured line, so the functionals' agreement on their size shows little, and it's their changes between members that test them. The runs have a frozen core, and on our test molecules r²SCAN's 2p shifts of Al, Si, P and S were on average 6 to 7% larger than all-electron PySCF's, by up to 0.6 eV, and some metals' were off by as large a share or more. A small shift whose initial- and final-state parts nearly cancel can be off by a larger one. A member with unlike atoms of an element gives the sort that its note names. Unless the quantity names an element, that atom can be of another element from one member to the next, as the one that binds comes first. Outside metals each face has its own zero, its vacuum level, so a change of binding energy between faces includes that of their potentials, and spectra wouldn't show it as it stands. Members can differ in their site and coverage, and their own records have the known errors."], "members": [{"member": "NMe₂", "note": "1s of C in C2H7NOSb, bonded to 3 H and N; the mean of 1 at 291.44 and 1 at 291.87 in r²SCAN; its own record has a doubt; its sort is unchecked against measurements. At least one line's energy was slow to settle, probably as electrons drifted into a level that the hole pulls down, so every functional's value may include some or all of that transfer.", "HSE06": 291.67, "PBEsol": 291.69}, {"member": "OEt", "note": "1s of C in C2H6O2Sb, bonded to 2 H, O and C; its own record has a doubt; its sort is unchecked against measurements. Its energy was slow to settle, probably as electrons drifted into a level that the hole pulls down, so every functional's value may include some or all of that transfer.", "HSE06": 292.35, "PBEsol": 292.35}]}]}